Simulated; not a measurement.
{"formula": "MgZnO2", "space_group": "P3m1", "property": "Seebeck coefficient against doping and temperature", "of": {"carriers": "holes"}, "method": {"name": "Boltzmann equation at a constant relaxation time, on HSE06's bands with spin–orbit coupling, as our own script fitted them to its levels and r²SCAN's", "program": "The DFT code and BoltzTraP2 26.3.1"}, "notes": ["BoltzTraP2 interpolated the bands from 157 k-points that symmetry leaves distinct, and misses further points near the edges by about 1 meV.", "Each mass is that of one parabolic band with as many holes and the same conductivity or Seebeck coefficient.", "The values without an axis are for grains of all orientations side by side.", "While one sign of carrier conducts, the coefficient depends on how the relaxation time changes with energy, and not on its length. The second set of values has scattering in proportion to the density of states, which in doped crystals missed measurements by more, nearly always falling short, and sometimes had the wrong sign.", "Doping only moves the Fermi level in the static crystal's bands, which is crude at 10²¹ per cm³. Phonon drag and polarons are left out, and whether the crystal can be so doped or so heated isn't calculated.", "The remaining notes are on the crystal's structure and ground state.", "The gap of an oxide of Zn, Cd, In or tetravalent Sn in r²SCAN is often half the real one."], "caution": "Some of these results are doubtful; see the notes after them.", "structure": {"cell": {"a": 3.261, "c": 5.128}, "sites": [["Mg", "1a", 0, 0, 0], ["Zn", "1b", "1/3", "2/3", 0.4939], ["O", "1a", 0, 0, 0.6131], ["O", "1b", "1/3", "2/3", 0.1078]], "relaxed_in": "r²SCAN", "starting_structure": "a calculated one from the Materials Project"}, "values": {"net_doping_per_cm3": [1e+18, 1e+19, 1e+20, 1e+21], "seebeck_coefficient_microvolt_per_K": {"300 K": [682, 484, 290, 113], "600 K": [761, 562, 365, 172], "900 K": [803, 605, 407, 212]}, "seebeck_coefficient_with_scattering_by_density_of_states_microvolt_per_K": {"300 K": [605, 409, 227, 93], "600 K": [718, 520, 325, 144], "900 K": [766, 568, 370, 179]}, "seebeck_coefficient_by_axis_microvolt_per_K": {"a": {"300 K": [684, 486, 292, 114], "600 K": [760, 562, 364, 171], "900 K": [801, 603, 405, 209]}, "c": {"300 K": [643, 446, 252, 92], "600 K": [764, 566, 371, 204], "900 K": [860, 663, 466, 285]}}, "conductivity_over_relaxation_time_1e18_per_ohm_m_s": {"300 K": [0.014, 0.14, 1.4, 14], "600 K": [0.014, 0.14, 1.4, 13], "900 K": [0.013, 0.13, 1.3, 13]}, "conductivity_over_relaxation_time_by_axis_1e18_per_ohm_m_s": {"a": {"300 K": [0.021, 0.21, 2.1, 21], "600 K": [0.02, 0.2, 2.0, 20], "900 K": [0.019, 0.19, 1.9, 18]}, "c": {"300 K": [0.0017, 0.017, 0.16, 1.1], "600 K": [0.0013, 0.013, 0.13, 1.2], "900 K": [0.0014, 0.014, 0.14, 1.5]}}, "fermi_level_below_the_valence_band_top_eV": {"300 K": [-0.13, -0.07, -0.01, 0.08], "600 K": [-0.32, -0.21, -0.08, 0.06], "900 K": [-0.54, -0.36, -0.18, 0.02]}, "conductivity_mass_in_electron_masses": {"300 K": [2.0, 2.0, 2.0, 2.0], "600 K": [2.0, 2.0, 2.0, 2.1], "900 K": [2.2, 2.2, 2.2, 2.2]}, "seebeck_mass_in_electron_masses": {"300 K": [4.3, 4.3, 4.4, 4.2], "600 K": [4.0, 4.0, 3.9, 3.7], "900 K": [3.7, 3.7, 3.7, 3.6]}, "highest_power_factor_over_relaxation_time_1e10_W_per_m_K2_s": {"300 K": 19, "600 K": 40, "900 K": 57}, "doping_at_that_power_factor_per_cm3": {"300 K": 6e+20, "600 K": 1e+21, "900 K": 1e+21}, "seebeck_coefficient_at_that_power_factor_microvolt_per_K": {"300 K": 149, "600 K": 172, "900 K": 212}, "gap_of_these_bands_eV": 3.52}, "ground_state": {"method": "r²SCAN", "program": "dft", "energy_above_hull_meV_per_atom": 53, "magnetic_order": "none"}, "notes_on_the_results": {"notes": ["The bands are r²SCAN's, corrected by a fit to HSE06's own levels at 72 k-points. Near the edges the fit misses a point that is left out of it by about 1 meV, on average.", "The bands have a gap of 3.52 eV, against a gap of 2.29 eV in r²SCAN with spin–orbit coupling.", "Within 0.3 eV of their top, the valence bands have maxima at Γ (one valley), at Γ (one valley, 0.02 eV lower) and at Γ (one valley, 0.23 eV lower).", "The highest power factor is sought among the dopings of 10¹⁷ to 10²¹ per cm³ that give the coefficient the carriers' own sign, and leave the Fermi level within 0.5 eV of the gap. At 600 and 900 K it is still rising at one of those limits."], "on_the_method": {"known_error": "In our only tests with gaps over 1 eV in r²SCAN, on three oxides and TiCoSb, whose gaps reach 2.2 eV, it fell short of all 14 measured coefficients, typically by a third."}}, "run_times": {"this_property": ["r²SCAN+SOC single point with band energies, 5 runs (4 atoms, 240 k-points): from 9 s (bands at 18 k-points) to 30 s (bands at 101 k-points) on 4 vCPUs, summing to 84 s.", "Gaussian-process model of a hybrid's correction to the bands, 3 runs: 1 to 2 s each on 4 vCPUs, summing to 5 s.", "HSE06+SOC single point with band energies, 2 runs (4 atoms, 144 k-points, light settings): 40 s (bands at 28 k-points) and 40 s (bands at 20 k-points) on 16 vCPUs (AMD EPYC).", "BoltzTraP2, band interpolation and Boltzmann transport (4 atoms, 8 bands, 157 irreducible k-points): 12 s on 4 vCPUs (Intel Xeon).", "BoltzTraP2, band interpolation and search for valleys (4 atoms, 8 bands, 157 irreducible k-points): 7 s on 4 vCPUs (Intel Xeon).", "Together these used 29 vCPU-minutes."]}}